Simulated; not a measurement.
{"formula": "SnVSbO6", "space_group": "P4_2nm", "property": "orbital make-up of the electronic states", "method": {"name": "r²SCAN+U (U = 1 eV on V), with Löwdin's projections of the states", "program": "our DFT code", "known_error": "In our tests on eleven compounds of Cr to Ni, VASP's U, which acts on other orbitals than our DFT code's, gave the d states 1 to 9 points more of the valence edge, in one made the lowest empty state another band's, and moved the d states' centre up by up to 0.4 eV and the anion's p down by up to 0.6 in the five where those were compared, while another choice of orbitals often changes a share by 10 to 60% of itself."}, "notes": ["Our DFT code projects the states on free atoms' orbitals, made orthogonal by Löwdin's method, and our own script averages over energy, so counts and shares are approximate.", "A shell's centre is the mean energy of the middle 80% of its filled states, over all its element's atoms, and its marks are the means around their 10% and 90% points. Its count includes its share of the bonds, so a formally empty shell has one too.", "What a shell has below the lowest energy that is counted, as in the 2s bands of N, O and F, is left out, so its count can be short.", "Energies are from the valence-band top, and states are counted down to −12 eV, or −17 for Sn 5s and Sb 5s. A shell may have gaps between its marks, so its centre is a mean and needn't be a level. Weight in a distant band can pull a mark far out, and the centre too.", "The U lowers the filled states of the shell that it acts on and raises the empty ones, so these figures depend on its size.", "The shares of the highest filled and the lowest empty state are means over any states that are degenerate with them. Those within 0.3 eV can differ, since a flatter band nearby can outweigh that state.", "The rest of the states lies in shells that aren't named, such as most elements' outer s, or in no orbital, as between the atoms. Most metals' empty p shells aren't projected on, so their neighbours' counts and shares take in part of that weight.", "These states are calculated without spin–orbit coupling, which would split Sb 5p and Sn 5p.", "The remaining notes are on the crystal's structure and ground state.", "In our tests on oxides, the gap in r²SCAN with a U missed measured ones by 0.5 eV on average, and was about as often too wide as too narrow.", "r²SCAN+U can choose the wrong magnetic order, or give one to a crystal that really has none."], "caution": "The crystal's structure or ground state is in some doubt; see the notes after the results.", "values": {"filled_shells": {"Sn 5s": {"electrons_per_atom": 0.6, "centre_eV": -8.18, "lower_mark_eV": -10.1, "upper_mark_eV": -5.3}, "Sn 5p": {"electrons_per_atom": 0.9, "centre_eV": -5.73, "lower_mark_eV": -7.5, "upper_mark_eV": -3.9}, "V 3d": {"electrons_per_atom": 3.0, "centre_eV": -2.22, "lower_mark_eV": -6.0, "upper_mark_eV": -0.1}, "Sb 5s": {"electrons_per_atom": 0.7, "centre_eV": -9.72, "lower_mark_eV": -10.4, "upper_mark_eV": -6.6}, "Sb 5p": {"electrons_per_atom": 1.1, "centre_eV": -6.32, "lower_mark_eV": -7.7, "upper_mark_eV": -4.4}, "O 2p": {"electrons_per_atom": 5.0, "centre_eV": -4.19, "lower_mark_eV": -7.4, "upper_mark_eV": -2.4}}, "shares_within_0.3_eV_of_the_valence_band_top_percent": {"V 3d": 74, "O 2p": 22, "Sb 5p": 1, "Sn 5p": 1, "the rest": 1}, "shares_within_0.3_eV_of_the_conduction_band_bottom_percent": {"O 2p": 21, "Sb 5s": 20, "Sn 5s": 17, "V 3d": 9, "Sn 5p": 1, "the rest": 31}, "shares_of_the_highest_filled_state_percent": {"V 3d": 72, "O 2p": 25, "the rest": 1}, "shares_of_the_lowest_empty_state_percent": {"Sb 5s": 23, "Sn 5s": 20, "O 2p": 19, "the rest": 38}}, "structure": {"cell": {"a": 4.664, "c": 9.41}, "sites": [["Sn", "2a", 0, 0, 0], ["V", "2a", 0, 0, 0.3321], ["Sb", "2a", 0, 0, 0.6656], ["O", "4c", 0.1899, 0.1899, 0.5017], ["O", "4c", 0.1969, 0.1969, 0.8279], ["O", "4c", 0.1989, 0.1989, 0.1678]], "relaxed_in": "r²SCAN+U (U = 1 eV on V)", "starting_structure": "a guess, made by putting other elements into another crystal's structure, and relaxing or resizing it with learned potentials"}, "ground_state": {"method": "r²SCAN+U", "program": "our DFT code", "energy_above_hull_meV_per_atom": 0, "magnetic_order": "antiferromagnetic"}, "notes_on_the_results": {"notes": ["The remaining notes are on the crystal's structure and ground state.", "The electrons with a U may settle in several states, and this is the lowest that a search found in this cell."]}, "run_times": {"this_property": ["Our DFT code, r²SCAN+U single point with density of states (36 atoms, 54 k-points, 432-point k-mesh for the density of states, spin-polarised): 12 min on 16 vCPUs (AMD EPYC)."]}}